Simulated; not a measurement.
{"formula": "Ca2BiTaO6", "space_group": "R-3", "property": "relaxed structure and formation energy", "method": {"name": "r²SCAN", "program": "dft", "known_error": "On oxides and halides in our tests, it missed measured formation enthalpies by 0.07 eV per atom and volumes by 1% on average. Its competing phases and elements may have used any of our builds. Put on one zero, their energies agreed within 0.13 meV per atom in nine of ten, but about one magnetic run in fifty ended in another state."}, "notes": ["A learned potential took the relaxation's first steps, and DFT finished it. No distortion of lower symmetry was looked for, except any that an order of spins or orbitals brings, so the crystal may be unstable against one.", "The values with spin–orbit coupling rest on a further run, with no atom moved. All the others leave it out. In our tests on four compounds of Pb, formation energies lay 0.12 eV per atom below measured enthalpies on average without the coupling, and 0.03 below with it.", "The hull is built from a list of measured and predicted phases of these elements, in the same method. Most of those were relaxed by a learned potential and then loosely by DFT, which in a few left the potential's cell as it was.", "In our tests the cohesive energies of 22 transition metals missed by 0.4 eV per atom on average, and a compound carries its elements' errors in proportion.", "Without spin–orbit coupling, which lowers free atoms of Tl, Pb, Bi and Po, the cohesive energy is too high.", "The formation energy is relative to fcc Ca, rhombohedral Bi, bcc Ta and O₂ molecules.", "With spin–orbit coupling a gap in r²SCAN is usually too narrow, so it needn't be nearer the real one than the gap without."], "values": {"formation_energy_eV_per_atom": -2.747, "energy_above_hull_meV_per_atom": 81, "cohesive_energy_eV_per_atom": 5.89, "band_gap_eV": 2.74, "gap_is_direct": true, "least_direct_gap_eV": 2.74, "density_g_per_cm3": 6.68, "volume_Å3_per_atom": 14.06, "magnetic_order": "none", "formation_energy_with_spin_orbit_eV_per_atom": -2.695, "band_gap_with_spin_orbit_eV": 2.31, "least_direct_gap_with_spin_orbit_eV": 2.31, "dimensions_of_bonding": 3, "is_polar": false, "nearest_neighbours_Å": {"Ta–O": 2.0, "Ca–O": 2.3, "Bi–O": 2.36}, "neighbours": {"Ca": "6 O (3 at 2.30 and 3 at 2.55 Å)", "Bi": "6 O at 2.36 Å [BiO₆ octahedron, angles 83 to 97°]", "Ta": "6 O at 2.00 Å [TaO₆ octahedron]", "O": "1 Ta at 2.00 Å, 2 Ca at 2.30 and 2.55 Å and 1 Bi at 2.36 Å"}, "shortest_distances_of_other_pairs_Å": {"Ca–Ta": 3.17, "Ca–Bi": 3.48, "Ca–Ca": 3.76}, "lowest_mixture_of_other_formulas": [{"formula": "Ca4Ta2O9", "space_group": "P2_1/c", "share_of_atoms": 0.562, "formation_energy_eV_per_atom": -3.342, "structure_is_from": "the Materials Project"}, {"formula": "CaBi2O4", "space_group": "C2/c", "share_of_atoms": 0.263, "formation_energy_eV_per_atom": -1.875, "structure_is_from": "the Materials Project"}, {"formula": "CaBi2Ta2O9", "space_group": "Cmc2_1", "share_of_atoms": 0.175, "formation_energy_eV_per_atom": -2.607, "structure_is_from": "the Materials Project"}], "energy_above_that_mixture_meV_per_atom": 81}, "structure": {"cell": {"a": 5.867, "c": 14.156}, "sites": [["Ca", "6c", 0, 0, 0.276], ["Bi", "3a", 0, 0, 0], ["Ta", "3b", 0, 0, 0.5], ["O", "18f", 0.0291, 0.2868, 0.5839]], "relaxed_in": "r²SCAN", "before_relaxation": {"source": "a calculated one from the Alexandria database", "space_group": "R-3", "cell": {"a": 5.909, "c": 14.341}, "sites": [["Ca", "6c", 0, 0, 0.2771], ["Bi", "3a", 0, 0, 0], ["Ta", "3b", 0, 0, 0.5], ["O", "18f", 0.0288, 0.2871, 0.5837]]}}, "notes_on_the_results": {"notes": ["Through its 6 O, Ca shares a face with 1 Ta, edges with 3 Ca and 3 Bi, and corners with 3 Ta. Through its 6 O, Bi shares edges with 6 Ca, and corners with 6 Ta. Through its 6 O, Ta shares faces with 2 Ca, and corners with 6 Ca and 6 Bi.", "Another structure of this formula, one from the Materials Project in space group P2_1/m, lies 27 meV per atom above the crystal.", "No moments survive from a start with parallel spins.", "The band gap is direct, at the zone-boundary point k = (0, 0, 1.5). Here k is in the reciprocal axes of the conventional cell.", "Without spin–orbit coupling, a wide gap in r²SCAN of an oxide of Bi is typically within about 10% of the measured edge of absorption."]}, "run_times": {"relaxation_and_ground_state": ["The learned potential PET-MAD, first guess at the structure, which DFT may not use (10 atoms): 11 s on 4 vCPUs (AMD EPYC).", "r²SCAN single point, 3 runs (10 atoms): from 3 s (50 k-points) to 6 s (7×7×7 k-mesh) on 4 vCPUs (AMD EPYC), summing to 15 s.", "r²SCAN relaxation (10 atoms, 4×4×4 k-mesh, 5 steps): 7 s on 4 vCPUs (AMD EPYC).", "r²SCAN single point with band energies, 2 runs (10 atoms, 4×4×4 k-mesh): 4 s (bands at 12 k-points) and 25 s (bands at 81 k-points) on 4 vCPUs.", "r²SCAN+SOC single point with band energies (10 atoms, 50 k-points, bands at 6 k-points): 6 s on 4 vCPUs (AMD EPYC).", "r²SCAN+SOC single point with band energies (10 atoms, 50 k-points, with a search for the band edges over many further k-points): 18 s on 16 vCPUs (AMD EPYC).", "Together these used 9.3 vCPU-minutes."]}}